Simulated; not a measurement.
{"formula": "ZnIn2VO6", "space_group": "P1", "property": "orbital make-up of the electronic states", "method": {"name": "r²SCAN+U (U = 1 eV on V), with Löwdin's projections of the states", "program": "our DFT code", "known_error": "In our tests on eleven compounds of Cr to Ni, VASP's U, which acts on other orbitals than our DFT code's, gave the d states 1 to 9 points more of the valence edge, in one made the lowest empty state another band's, and moved the d states' centre up by up to 0.4 eV and the anion's p down by up to 0.6 in the five where those were compared, while another choice of orbitals often changes a share by 10 to 60% of itself."}, "notes": ["Our DFT code projects the states on free atoms' orbitals, made orthogonal by Löwdin's method, and our own script averages over energy, so counts and shares are approximate.", "A shell's centre is the mean energy of the middle 80% of its filled states, over all its element's atoms, and its marks are the means around their 10% and 90% points. Its count includes its share of the bonds, so a formally empty shell has one too.", "What a shell has below the lowest energy that is counted, as in the 2s bands of N, O and F, is left out, so its count can be short.", "In our tests against measurement (in arXiv:1505.05245 and arXiv:2007.11150), r²SCAN put the d states of Zn and Cd 1.6 to 3.2 eV too high.", "Energies are from the valence-band top, and states are counted down to −12 eV, or −17 for Zn 3d and In 5s. A shell may have gaps between its marks, so its centre is a mean and needn't be a level. Weight in a distant band can pull a mark far out, and the centre too.", "The U lowers the filled states of the shell that it acts on and raises the empty ones, so these figures depend on its size.", "The shares of the highest filled and the lowest empty state are means over any states that are degenerate with them. Those within 0.3 eV can differ, since a flatter band nearby can outweigh that state.", "The rest of the states lies in shells that aren't named, such as most elements' outer s, or in no orbital, as between the atoms. Most metals' empty p shells aren't projected on, so their neighbours' counts and shares take in part of that weight.", "These states are calculated without spin–orbit coupling, which would split In 5p.", "The remaining notes are on the crystal's structure and ground state.", "r²SCAN+U can choose the wrong magnetic order, or give one to a crystal that really has none.", "A U can give moments to a compound with one d electron that really has none, as it does the metal SrVO₃, and VO₂, whose ions really pair."], "caution": "The crystal's structure or ground state is in some doubt; see the notes after the results.", "structure": {"cell": {"a": 5.214, "b": 5.319, "c": 5.572, "alpha": 117.06, "beta": 91.66, "gamma": 118.38}, "sites": [["Zn", "1a", 0, 0, 0], ["In", "1a", 0.2211, 0.4751, 0.6859], ["In", "1a", 0.7086, 0.4615, 0.1906], ["V", "1a", 0.51, 0.0433, 0.5572], ["O", "1a", 0.1424, 0.6129, 0.3916], ["O", "1a", 0.3074, 0.2309, 0.8511], ["O", "1a", 0.3768, 0.2051, 0.3535], ["O", "1a", 0.6232, 0.9632, 0.8582], ["O", "1a", 0.7528, 0.9523, 0.3745], ["O", "1a", 0.8749, 0.5299, 0.8453]], "relaxed_in": "r²SCAN+U (U = 1 eV on V)", "starting_structure": "a calculated one from the Alexandria database"}, "values": {"filled_shells": {"Zn 3d": {"electrons_per_atom": 9.9, "centre_eV": -5.43, "lower_mark_eV": -6.3, "upper_mark_eV": -3.2}, "In 5s": {"electrons_per_atom": 0.5, "centre_eV": -6.03, "lower_mark_eV": -7.1, "upper_mark_eV": -3.2}, "In 5p": {"electrons_per_atom": 0.7, "centre_eV": -4.54, "lower_mark_eV": -6.2, "upper_mark_eV": -2.5}, "V 3d": {"electrons_per_atom": 2.9, "centre_eV": -3.35, "lower_mark_eV": -6.1, "upper_mark_eV": -0.1}, "O 2p": {"electrons_per_atom": 5.0, "centre_eV": -3.51, "lower_mark_eV": -6.1, "upper_mark_eV": -1.7}}, "shares_within_0.3_eV_of_the_valence_band_top_percent": {"V 3d": 65, "O 2p": 28, "In 5s": 2, "In 5p": 2, "Zn 3d": 1, "the rest": 2}, "shares_within_0.3_eV_of_the_conduction_band_bottom_percent": {"V 3d": 75, "O 2p": 16, "In 5s": 3, "In 5p": 2, "the rest": 4}, "shares_of_the_highest_filled_state_percent": {"V 3d": 62, "O 2p": 33, "In 5p": 1, "In 5s": 1, "Zn 3d": 1, "the rest": 3}, "shares_of_the_lowest_empty_state_percent": {"V 3d": 75, "O 2p": 11, "In 5s": 7, "In 5p": 2, "the rest": 4}, "other_spins_edge_below_the_valence_band_top_eV": 1.12, "other_spins_edge_above_the_conduction_band_bottom_eV": 0.51, "top_and_bottom_have_opposite_spins": false}, "ground_state": {"method": "r²SCAN+U", "program": "our DFT code", "energy_above_hull_meV_per_atom": 57, "magnetic_order": "ferromagnetic"}, "notes_on_the_results": {"notes": ["The remaining notes are on the crystal's structure and ground state.", "The electrons with a U may settle in several states, and this is the lowest that a search found in this cell."]}, "run_times": {"this_property": ["Our DFT code, r²SCAN+U single point with density of states (10 atoms, 252 k-points, 2,184-point k-mesh for the density of states, spin-polarised): 2.5 min on 16 vCPUs (AMD EPYC)."]}}